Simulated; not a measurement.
{"formula": "KCu2NbSe4", "space_group": "Ama2", "property": "point defect", "of": {"defect": "Ho on Cu's site", "site": ["Cu", "4b", 0.25, 0.3929, 0.2453]}, "method": {"name": "r²SCAN+rVV10 supercell at one k-point, searched from several starting structures in PBEsol, corrected for its size, and set against HSE06's band edges, with the 4f electrons of Ho held in the core, as many as Ho³⁺ has", "program": "VASP 6.6.1, with our DFT code for the band edges and the permittivity, our DFT code for the search for higher spins, and pydefect 0.10.1 for the correction", "known_error": "This sort of defect wasn't checked systematically, but donors' levels deeper than 0.1 eV were 0.4 eV from measured ones on average, and anion vacancies' 0.6 eV; any level at which the 4f shell of Ho gains or loses an electron is missing, and so is any charge that needs one; formation energies were 0.5 eV off for Schottky and Frenkel pairs, nearly all in halides, and a like calculation of neutral oxygen vacancies was 0.8 eV off."}, "notes": ["Charges from +2 to −2 were calculated, in a supercell of 48 atoms whose images lie 9.5 Å apart. There, at one mean-value k-point, away from Γ, VASP relaxed 23 defect structures with PBEsol, and then, with r²SCAN+rVV10, the best at each charge that the defect held. A relaxation stops, often at its first step in the second functional, once it is predicted to gain under 4 meV more in the first or 8 meV in the second, and that gain is counted. One that runs out of steps may have up to 50 meV left. The size correction (after Kumagai and Oba) uses a static permittivity of 8.4 to 14.1 by axis. Of two sites it is on the one that is lowest at a charge of +2, by 0.17 eV in PBEsol. Its other charges were started only there, and on another site its levels may differ.", "The remaining notes are on the crystal's structure and ground state.", "r²SCAN+rVV10 puts Cu's and Ag's filled d levels too high, so such a compound's gap is typically 0.6 to 1.1 eV too narrow, and can close."], "caution": "Some of these results are doubtful; see the notes after them.", "structure": {"cell": {"a": 7.62, "b": 18.814, "c": 5.639}, "sites": [["K", "4b", 0.25, 0.1822, 0], ["Cu", "4a", 0, 0, 0.2634], ["Cu", "4b", 0.25, 0.3929, 0.2453], ["Nb", "4b", 0.25, 0.3895, 0.7454], ["Se", "4b", 0.25, 0.2868, 0.4904], ["Se", "4b", 0.25, 0.4972, 0.4972], ["Se", "8c", 0.0089, 0.1076, 0.4964]], "relaxed_in": "r²SCAN+rVV10", "starting_structure": "a measured one from the Crystallography Open Database"}, "values": {"host_band_gap_eV": 2.21, "stable_charges": [2, 1, 0, -1], "further_charges_may_be_stable": true, "transition_levels": [{"charges": "+2/+1", "above_valence_band_eV": 0.96, "below_conduction_band_eV": 1.25}, {"charges": "+1/0", "above_valence_band_eV": 1.5, "below_conduction_band_eV": 0.72}, {"charges": "0/-1", "above_valence_band_eV": 1.95, "below_conduction_band_eV": 0.26}], "formation_energy_with_fermi_level_at_valence_band_top_eV": {"+2": 1.21, "+1": 2.17, "0": 3.66, "-1": 5.61}, "formation_energy_with_fermi_level_in_mid_gap_eV": 3.28, "growth_for_these_energies": {"favours_the_defect": "most", "chemical_potentials_from_elements_at_0_K_eV": {"Ho": -4.71, "Cu": 0.0}, "in_equilibrium_with": ["elemental Cu", "solid Cu₃NbSe₄ from the Materials Project", "solid KHoSe₂ (structure by analogy)", "solid KNb₂Se₄ (structure by analogy)"]}, "unpaired_electrons_outside_4f_shells": {"+2": 0, "+1": 1, "0": null, "-1": 1}, "capture_of_a_carrier": {"charge_before": 2, "captures": "electron", "zero_phonon_line_eV": 1.25, "relaxation_energy_eV": 0.28, "mean_phonon_energy_meV": 20, "huang_rhys_factor": null, "classical_barrier_to_nonradiative_capture_eV": null, "emission_peak_if_radiative_eV": 0.98, "emission_width_at_300_K_eV": 0.29}}, "ground_state": {"method": "r²SCAN+rVV10", "program": "our DFT code", "energy_above_hull_meV_per_atom": 0, "magnetic_order": "none"}, "notes_on_the_results": {"notes": ["Aligned by the mean electrostatic potential, HSE06's valence-band top lies 0.42 eV below r²SCAN+rVV10's, and its conduction-band bottom 0.21 eV above r²SCAN+rVV10's, whose gap is 1.59 eV with the supercell's settings. Unless it is said below, a deep level stays put while those edges move, so its depth changes by that edge's shift.", "At a charge of +2, it has 6 Se at 2.70 to 3.17 Å, 2 Cu at 3.07 Å and 1 Nb at 3.20 Å, where Cu had 4 Se at 2.42 Å and 2 Nb at 2.82 Å (of which 1 Nb is now 3.56 Å away), and lies 1.6 Å off the site, and 2 Se atoms have moved 0.8 to 0.9 Å off their sites. At a charge of +1, with one unpaired electron and 62% of the atoms' spin on one Nb, it has 6 Se at 2.75 to 3.17 Å, 1 Nb at 3.07 Å and 2 Cu at 3.08 to 3.12 Å, where Cu had 4 Se at 2.42 Å and 2 Nb at 2.82 Å (of which 1 Nb is now 3.53 Å away), and lies 1.4 Å off the site, and 2 Se atoms have moved 0.7 to 0.9 Å off their sites. At a charge of 0, with two unpaired electrons and 87% of the atoms' spin on two Nb and one Ho, it has 5 Se at 2.74 to 3.29 Å, 2 Nb at 3.09 to 3.26 Å and 2 Cu at 3.21 to 3.27 Å, where Cu had 4 Se at 2.42 Å and 2 Nb at 2.82 Å, and lies 1.1 Å off the site, and one Se atom has moved 0.8 Å away from the defect's site. At a charge of −1, with one unpaired electron and 72% of the atoms' spin on two Nb, it has 4 Se at 2.74 to 2.79 Å, 2 Nb at 3.06 to 3.10 Å and 1 Cu at 3.29 Å, where Cu had 4 Se at 2.42 Å and 2 Nb at 2.82 Å, and lies 0.8 Å off the site, and 2 Se atoms have moved 0.6 to 0.7 Å away from the defect's site.", "Where a closed shell's last filled and first empty orbitals lay close in energy and were at least partly localised, our DFT code relaxed it in r²SCAN+rVV10 both without spin and as a triplet. For the charge of −2, where they lay 0.14 eV apart, the triplet puts an electron into the conduction band, and so isn't counted as a state of the defect; its total energy is 0.05 eV lower than the closed shell's. With the true, wider gap the defect might hold such a triplet, so the spin at −2 is unsure in r²SCAN+rVV10. No state with opposed spins and no net moment was sought.", "For the charge of −2 the higher spin is passed over only for how its spread carriers are counted. With the true, wider gap the defect might hold them otherwise than in r²SCAN+rVV10, and that spin might then be the lower. So the energy at a charge of −2 turns on that, and isn't settled.", "At a charge of +2 the defect can capture an electron from the conduction-band bottom, which frees 1.25 eV. The atoms then move, by 3.1 amu^½ Å in mass-weighted distance, and give 0.28 eV to phonons, so the emission peaks at 0.98 eV. Of that relaxation, 0.10 eV is the correction for the cell's size, mostly for the ions' polarisation beyond it. The motion and its forces are only those within the cell. By the forces that set off that motion, the phonons' mean energy is 20 meV. That makes the band 0.17 eV wide at half its height in the cold, and 0.29 eV at 300 K. The classical barrier to capture and the Huang–Rhys factor are too sensitive to the small forces that were left on the initial structure to be given. Any error in HSE06's gap passes into these energies. Stiff modes rule the phonons' mean energy, so a Huang–Rhys factor made from it would be a lower bound. This isn't the light of a transition within Ho's own d or f shells, which wasn't calculated. In our tests in GaN, this method's emission peaks were 0.15 to 0.9 eV too low.", "The spin isn't settled, since with no unpaired electrons the charge of 0 lies only about 0.10 eV higher than with two. The 4f electrons of Ho are held in the core, so any band edge, level or trapping that they would bring is left out.", "This method gives each carrier all of its band edge's move from r²SCAN to HSE06, or none of it, though a carrier may really take a part. Carriers in a wide orbital are given all of it, which raises the calculated state by 0.4 eV at a charge of −2, and may be too much. So the energy at a charge of −2 turns on that, and isn't settled.", "These numbers aren't settled, and are only for information. With the Fermi level at the valence-band top, the formation energy came out at 8.34 eV at a charge of −2.", "Each charge's spin was chosen at a k-point that splits degenerate levels, and in PBEsol unless another came close there or a triplet was run as above, so a higher one may be the true one. Only the nearest neighbours are listed, so longer bonds may be left out."]}, "run_times": {"this_property": ["Our DFT code, r²SCAN single point, 2 runs (16 atoms): 21 s (24 k-points) and 43 s (120 k-points) on 4 vCPUs (AMD EPYC).", "Our DFT code, r²SCAN single point with band energies (16 atoms, 24 k-points, bands at 50 k-points): 20 s on 16 vCPUs (AMD EPYC).", "Our DFT code, r²SCAN single point with band energies (16 atoms, 24 k-points, bands at 18 k-points): 38 s on 4 vCPUs (AMD EPYC).", "Our DFT code, HSE06 single point with band energies (16 atoms, 36 k-points, bands at 3 k-points): 4.2 min on 16 vCPUs (AMD EPYC).", "Our DFT code, r²SCAN single point with band energies (16 atoms, 48 k-points, bands at 4 k-points): 33 s on 4 vCPUs (Intel Xeon).", "Our DFT code, r²SCAN DFPT Γ-point phonons, permittivity and Born charges with their ground state (16 atoms, 48 k-points, further k-points of its own for the field's response): 1.9 min on 16 vCPUs (AMD EPYC).", "Our DFT code, r²SCAN DFPT Γ-point phonons with their ground state (16 atoms, 162 k-points): 2.4 min on 16 vCPUs (AMD EPYC).", "pydefect, finite-size charge corrections, 23 runs: 2 to 4 s each on 4 vCPUs (AMD EPYC), summing to 73 s.", "Our DFT code, r²SCAN+rVV10 relaxation of a supercell's atoms, to compare its spins, 2 runs (48 atoms, 1 k-point, 3 steps): 2.8 min and 7.0 min (spin-polarised) on 4 vCPUs (Intel Xeon).", "Its runs, timed or not, include those on the perfect crystal, and any on an element, but not those behind its hull of competing phases."]}}